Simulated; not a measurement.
{"material": "amorphous Al₅₆Hf₄₄ oxynitride with 13% N", "nominal_atomic_percent": {"Al": 21.41, "Hf": 16.83, "N": 8.03, "O": 53.73}, "how_its_cells_were_made": "The learned potential PET-MAD-S 1.6 cooled 6 melts of about 101 atoms (starting temperature 3900 to 4400 K) at 87 to 97 K/ps, with its pressure corrected to DFT's, to 45% of their starting temperature, and then to 300 K in a few ps. VASP, in r²SCAN+rVV10 without spin, then relaxed each glass's atoms and volume at 0 K. Springs kept the hot anions from pairing. So fast a quench leaves more disorder than a real glass has, and the composition may really crystallise or unmix.", "cell": "Number 2 of 6. One cell's values scatter about the glass's.", "atoms_in_the_cell": {"Al": 22, "Hf": 17, "N": 8, "O": 55}, "structure": {"method": "A learned potential's quench, last relaxed in r²SCAN+rVV10 by our DFT code.", "cubic_cell_side_angstrom": 10.566, "positions_angstrom": {"Al": [[8.68, 3.72, 5.57], [10.12, 7.5, 0.55], [6.2, 10.27, 7.52], [9.03, 8.93, 8.78], [0.89, 2.28, 1.74], [0.33, 1.55, 4.79], [7.15, 6.25, 10.47], [2.59, 10.24, 10.06], [8.27, 0.88, 8.87], [8.42, 1.94, 1.31], [10.03, 9.34, 3.52], [5.22, 7.71, 6.41], [4.77, 7.85, 9.17], [4.22, 5.12, 8.38], [8.32, 0.7, 5.65], [10.41, 10.36, 0.67], [6.86, 5.61, 6.71], [10.5, 7.16, 4.86], [4.88, 1.01, 0.72], [4.28, 7.87, 1.08], [7.39, 8.5, 4.9], [2.47, 2.7, 9.72]], "Hf": [[1.9, 5.93, 10.29], [6.56, 2.91, 3.77], [2.93, 10.5, 6.49], [1.26, 4.25, 6.78], [4.33, 4.3, 1.32], [5.16, 10.17, 3.4], [9.05, 5.05, 2.34], [3.89, 4.85, 5.0], [9.91, 4.22, 9.71], [1.2, 7.45, 7.77], [0.3, 1.07, 8.1], [7.36, 8.72, 1.24], [3.02, 8.1, 4.4], [3.31, 2.12, 3.69], [6.78, 3.32, 9.77], [1.43, 4.89, 2.9], [5.59, 2.46, 6.63]], "N": [[0.76, 5.3, 8.59], [2.52, 3.4, 1.86], [9.64, 8.97, 1.69], [9.83, 10.45, 9.52], [7.48, 2.33, 5.59], [0.15, 5.72, 0.9], [5.91, 7.65, 0.11], [4.78, 3.92, 3.27]], "O": [[7.38, 1.64, 2.61], [0.95, 8.46, 4.09], [4.97, 8.9, 5.06], [1.17, 0.85, 6.16], [1.71, 2.65, 8.07], [5.4, 3.7, 8.29], [3.54, 1.23, 10.05], [7.15, 9.97, 5.9], [5.6, 6.3, 7.9], [5.41, 2.67, 0.59], [5.11, 8.83, 7.76], [3.14, 4.78, 7.01], [4.71, 0.64, 7.05], [0.82, 6.29, 6.11], [3.46, 6.26, 1.07], [1.98, 4.02, 4.66], [6.92, 8.92, 3.23], [8.64, 7.73, 10.08], [7.47, 9.73, 8.64], [2.75, 6.23, 3.63], [8.04, 5.07, 9.41], [8.49, 3.66, 0.86], [10.33, 3.04, 5.68], [7.88, 6.55, 1.58], [10.46, 3.56, 2.62], [5.95, 10.21, 1.22], [1.94, 10.34, 8.42], [5.93, 4.97, 0.15], [8.08, 4.32, 3.94], [9.96, 1.24, 1.54], [4.04, 6.74, 5.62], [6.83, 7.17, 5.86], [9.59, 0.35, 4.4], [3.99, 8.58, 2.63], [9.19, 0.63, 7.15], [7.59, 1.48, 10.42], [6.73, 1.49, 8.1], [0.85, 2.81, 10.49], [10.32, 5.95, 3.64], [10.04, 8.23, 7.55], [3.32, 6.74, 8.84], [9.34, 2.58, 8.75], [3.29, 4.28, 9.8], [8.45, 4.99, 6.69], [1.35, 1.55, 3.39], [9.1, 8.22, 4.62], [5.8, 4.46, 5.79], [2.4, 8.56, 6.45], [3.77, 2.7, 5.65], [3.7, 8.91, 10.29], [4.04, 0.92, 2.24], [0.98, 7.77, 9.94], [3.18, 10.47, 4.48], [1.55, 0.02, 0.8], [5.38, 1.37, 4.39]]}}, "density": {"method": "The volume that VASP's r²SCAN+rVV10 gave after the learned potential's quench.", "known_error": "It was 4% from the measured density (root mean square) in 45 oxide glasses and dense films.", "g_per_cm3": 6.5}, "thermal_conductivity": {"method": "Calculated by the harmonic theory of Allen and Feldman, in r²SCAN+rVV10 without spin, by our plane-wave PAW DFT code. That relaxed the cell's atoms again at its volume, to 0.003 eV/Å, and found its force constants by perturbation theory, at 500 eV and Γ. They were interpolated to 4×4×4 wavevectors, with the long-ranged forces of the Born charges. A mode's diffusivity sums its couplings to the others by the heat flux, and we gave that sum's delta function a Gaussian's standard deviation of 1.3 meV, which is four spacings of the lower half of the modes. The modes have Bose–Einstein statistics, and the structure is frozen at every temperature. Anharmonicity, the long free paths of sound waves, any electrons' heat and a film's interfaces are left out.", "known_error": "It usually reads low, and it failed its check on films. For about 55 bulk oxide glasses at room temperature, it gave a median 0.8 of the measured value, and 0.65 to 1.1 for eight in ten. About a quarter of those were measured as diffusivities, which we multiplied by our own heat capacities. For 19 oxide and nitride films the median was 0.8 too, but that range was 0.5 to 1.6, and it predicted the changes between one laboratory's films no better than assuming none. In–Zn and In–Ga–Zn oxides read 0.45 to 0.75, and no oxide of Hf or Zr could be checked. Other temperatures are nearly unchecked, and the cold values can be much lower still, as Si₃N₄'s was at 100 K.", "cautions": ["Some of these results are doubtful; see the notes after them."], "at_300_k_w_per_m_k": 0.901, "along_x_y_and_z_at_300_k_w_per_m_k": [0.946, 0.912, 0.845], "by_temperature_w_per_m_k": {"100 K": 0.374, "150 K": 0.558, "200 K": 0.706, "250 K": 0.818, "300 K": 0.901, "400 K": 1.01, "500 K": 1.07, "600 K": 1.11}, "notes_on_the_results": {"cautions": ["In this cell, some interpolated modes away from Γ are imaginary, and are left out."]}}, "dielectric_response": {"method": "Perturbation theory in r²SCAN+rVV10 by our DFT code, on a shifted 2×2×2 mesh, with the ions' part from the harmonic modes at Γ. One soft mode can dominate that part in a cell.", "known_error": "These weren't themselves checked against measurements. In 356 oxide cells both constants were a median 2% above those of a method in VASP, whose static constant erred by about 25% against measured oxides. That one was 1.6 to 1.8 times too high for five of nine films with much La or Zr, and only 0.4 to 0.6 of the four highest measured constants, those of Nb₂O₅, SrTa₂O₆, LaLuO₃ and a bismuth borate.", "electronic_dielectric_constant": 3.88, "static_dielectric_constant": 20.3, "mean_born_charges_e": {"Al": 2.91, "Hf": 4.65, "N": -2.68, "O": -2.21}}, "run_times": ["r²SCAN+rVV10 relaxation, perturbation theory with a field and Allen–Feldman sums in our DFT code (102 atoms): 602 s on 16 vCPUs (AMD EPYC)."]}